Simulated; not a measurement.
{"material": "A free film of monoclinic (P2₁/c) HfO2 with (-101) faces, 8 layers of cations thick, with its lattice free, bare", "series": ["A free film of monoclinic (P2₁/c) HfO2 with (-101) faces, 8 layers of cations thick, bare. What changes is the strain.", "A free film of HfO2 with faces that come from the fluorite cube's {110}, 8 layers of cations thick, with its lattice free, bare. What changes is the phase and its face.", "A free film of a compound in the phase monoclinic (P2₁/c) with (-101) faces, 8 layers of cations thick, with its lattice free, bare. What changes is the compound."], "method": "Plane-wave PAW DFT in VASP 6.6.1, with static nuclei and a 600 eV cutoff, on a neutral periodic film of Hf16O32 with 14 Å of vacuum and a dipole correction. It was cut from the crystal's r²SCAN+rVV10 structure (indexed on a cell of 5.087, 5.183 and 5.249 Å at 90.0°, 99.3° and 90.0°), with a face of 5.183 × 6.693 Å at 90.0°. Energies are on a 2×1 k-mesh that is shifted off Γ. Levels are on a 2×2 one with Γ, which can miss a band's edge, and so are HSE06's energies, as differences from r²SCAN+rVV10's. One-shot HSE06 is HSE06's energy and levels on r²SCAN+rVV10's orbitals, without self-consistency. There is no vibrational energy, substrate or electrode. It began as the film that was found at that lattice with the help of the learned potential PET-MAD, whose search is in its own record, and r²SCAN+rVV10 then relaxed its atoms and its face's cell, with steps from PET-MAD. Areas are those before that, and its bonds are compared with the crystal's with that strain undone. Every atom was free, with no symmetry. The other functionals' values are single points on that structure and on its crystal's. By our own marks, a film keeps its phase if at most a twentieth of its middle layers' bonds break, as few are new, and as vectors they lie within 0.42 Å of the crystal's on average. A bond that moves by over 1.2 Å counts as broken.", "known_errors": ["r²SCAN+rVV10's bare surface energies, as means over Wulff shapes, against 17 measured on oxides, nearly all by calorimetry on powders: 28% off on average (our mark is 25%), and 7 are too large in size; the changes between them are 79% off (mark 50%), and 37 of 49 go the right way. This missed our marks. The measurements disagree too: monoclinic ZrO2 has 3.45 J/m² by its heat of solution (Radha et al., 2009), and 1.93 by that of adsorbing water (Drazin and Castro, 2015).", "r²SCAN+rVV10's shifts of the outer atoms, against 18 from diffraction on TiO2, Al2O3, MgO and ZnO: 64% off on average (our mark is 40%), and 12 are too large in size; 16 of 18 have the right sign. This missed our marks.", "The crystals' ionisation energies in HSE06, one-shot or self-consistent, against 9 from photoemission on oxides and GaN: 7% off on average (our mark is 10%), and 3 are too large in size; the changes between them are 71% off (mark 50%), and 24 of 27 go the right way. This missed our marks.", "A search with twice the effort, from another seed, found a lower form, by over 0.02 J/m², in 0 of 40 bare films that keep their phase. The largest gain was 0.00 J/m², or 0% of their mean surface energy.", "The records give the forms so found, but a film with no such start may have missed as much.", "In PBEsol, Quantum ESPRESSO's energies for each area differ from VASP's by 1.1% on average, in 82 of our bare films.", "On average over the 348 of our bare HfO2 films that had both, one-shot HSE06 differs from self-consistent HSE06 by 0.3% in the energy for each area, +0.05 eV (+0.6%) in the ionisation energy and +0.13 eV (+2.5%) in the gap.", "Another code, our DFT code, with its own PAW files, puts the polar, antipolar and tetragonal crystals' r²SCAN+rVV10 energies over the monoclinic's within 2.1 meV per cation of VASP's, and within 3.5%."], "thickness_at_the_crystal's_density_nm": 1.57, "r²SCAN+rVV10_phase": "Of the 78 bonds that its middle has as cut, it has broken 0, and it has made 0 new. As vectors they lie 0.09 Å from the crystal's. The coordination there is 6.8. So it keeps its phase.", "energies": {"about": "The film's energy over that of its crystal, for the area of its two faces, so it's their mean.", "surface_energy_J_per_m2": {"r²SCAN+rVV10": 1.768, "r²SCAN": 1.543, "PBEsol": 1.411, "LDA": 1.603, "one-shot HSE06": 1.402, "HSE06": 1.397, "spread_as_percent_of_the_main_value": 21}, "the_compound's_usual_phase": "monoclinic (P2₁/c)", "the_film's_energy_over_that_phase's_crystal_meV_per_cation": {"r²SCAN+rVV10": 478.5, "r²SCAN": 417.7, "PBEsol": 382.0, "LDA": 433.7, "one-shot HSE06": 379.4, "HSE06": 378.2}}, "r²SCAN+rVV10_stress": {"principal_strains_percent": [1.39, -2.37], "energy_gained_by_freeing_the_lattice_meV_per_cation": 22.1}, "levels_eV": {"the_top's_vacuum_over_the_bottom's": {"r²SCAN+rVV10": 0.0, "r²SCAN": 0.0, "PBEsol": 0.0, "LDA": 0.0, "HSE06": 0.0}, "about_the_edges": "Against the vacuum beside each face. The film's own edges are its last filled and first empty levels, wherever in the film they lie. The crystal's edges are those of the bulk, placed by the mean potential at the middle layers' cations, so they leave out surface states and confinement.", "the_film's_own_edges": {"r²SCAN+rVV10": {"top": {"ionisation_energy": 7.16, "electron_affinity": 2.51}, "bottom": {"ionisation_energy": 7.16, "electron_affinity": 2.51}, "gap": 4.65}, "one-shot HSE06": {"top": {"ionisation_energy": 7.9, "electron_affinity": 2.04}, "bottom": {"ionisation_energy": 7.9, "electron_affinity": 2.04}, "gap": 5.86}, "HSE06": {"top": {"ionisation_energy": 7.87, "electron_affinity": 2.1}, "bottom": {"ionisation_energy": 7.87, "electron_affinity": 2.11}, "gap": 5.76}}, "the_crystal's_edges": {"r²SCAN+rVV10": {"top": {"ionisation_energy": 7.12, "electron_affinity": 2.56}, "bottom": {"ionisation_energy": 7.12, "electron_affinity": 2.57}, "gap": 4.55}, "one-shot HSE06": {"top": {"ionisation_energy": 7.86, "electron_affinity": 2.1}, "bottom": {"ionisation_energy": 7.86, "electron_affinity": 2.1}, "gap": 5.76}, "HSE06": {"top": {"ionisation_energy": 7.82, "electron_affinity": 2.16}, "bottom": {"ionisation_energy": 7.82, "electron_affinity": 2.17}, "gap": 5.66}}}, "r²SCAN+rVV10_structure": {"about": "Coordinations are Hoppe's effective ones, with their weighted bond lengths. An anion's charge is Bader's, with its hydrogens'. A face's anions are those down to 1.2 Å under its outer layer of cations.", "space_group_within_0.05_A": "P2_1", "its_cut_leaves_two_like_faces": true, "the_crystal": {"coordination": 6.8, "bond_A": 2.125, "bader_charge_e": 2.65, "anions": ["4 O on 3 cations at 2.08 Å, -1.30 e", "4 O on 4 cations at 2.19 Å, -1.35 e"]}, "layers_of_cations_from_the_top": {"coordination": [5.1, 6.9, 6.7, 6.8, 6.8, 6.7, 6.9, 5.1], "bond_A": [2.064, 2.121, 2.128, 2.123, 2.124, 2.128, 2.121, 2.064], "bader_charge_e": [2.58, 2.64, 2.65, 2.65, 2.65, 2.65, 2.64, 2.58]}, "spacings_between_them_A": [1.787, 1.96, 1.987, 1.946, 1.988, 1.959, 1.785], "their_changes_from_the_crystal's_percent": [-9.2, -0.4, 1.0, -1.2, 1.0, -0.5, -9.3], "each_face's_anions_and_any_foreign_ones_inside": {"top": ["1 O on 2 cations at 2.00 Å, -1.26 e", "4 O on 3 cations at 2.10 Å, -1.30 e"], "bottom": ["1 O on 2 cations at 2.00 Å, -1.26 e", "4 O on 3 cations at 2.10 Å, -1.30 e"]}, "cell_A": [[5.255, 0.0, 0.0], [0.0, 6.534, 0.0], [0.0, 0.0, 29.8]], "fractional_positions": {"O": "0.9770 0.8370 0.7645; 0.7661 0.3911 0.7348; 0.2358 0.3391 0.7267; 0.6293 0.0561 0.6993; 0.1208 0.9258 0.6853; 0.7323 0.6510 0.6709; 0.2582 0.5863 0.6604; 0.8597 0.3203 0.6347; 0.3660 0.1752 0.6292; 0.7595 0.9060 0.6035; 0.2387 0.8369 0.5921; 0.6441 0.5766 0.5669; 0.1420 0.4261 0.5650; 0.7416 0.1647 0.5383; 0.2598 0.0963 0.5276; 0.8557 0.8341 0.5007; 0.3556 0.6817 0.4992; 0.7598 0.4194 0.4723; 0.2417 0.3509 0.4616; 0.6419 0.0894 0.4349; 0.1438 0.9390 0.4330; 0.7385 0.6786 0.4078; 0.2593 0.6096 0.3964; 0.8664 0.3403 0.3708; 0.3598 0.1953 0.3652; 0.7579 0.9290 0.3395; 0.2320 0.8645 0.3291; 0.6201 0.5892 0.3148; 0.1285 0.4595 0.3006; 0.7355 0.1763 0.2732; 0.2658 0.1243 0.2651; 0.4771 0.6783 0.2355", "Hf": "0.9651 0.1020 0.7309; 0.0169 0.6141 0.7191; 0.5290 0.3580 0.6779; 0.4577 0.8767 0.6522; 0.9566 0.6119 0.6080; 0.0427 0.1332 0.5906; 0.5424 0.8723 0.5416; 0.4587 0.3868 0.5236; 0.9586 0.1288 0.4763; 0.0424 0.6433 0.4584; 0.5425 0.3824 0.4093; 0.4565 0.9036 0.3919; 0.9575 0.6388 0.3477; 0.0287 0.1576 0.3220; 0.5165 0.9014 0.2808; 0.4648 0.4134 0.2691"}}, "run_times": ["a crystal's r²SCAN+rVV10 relaxation in VASP, with steps from PET-MAD (12 atoms): 473 s on 16 vCPUs (AMD EPYC).", "a search of the faces with the learned potential PET-MAD, 3 runs (48 atoms): 101 to 237 s each on 16 vCPUs (AMD EPYC).", "a film's r²SCAN+rVV10 relaxation in VASP, with steps from PET-MAD, 2 runs (48 atoms): 478 to 754 s each on 16 vCPUs (AMD EPYC).", "relaxations with the learned potential PET-MAD, 2 runs (48 atoms): 35 to 50 s each on 8 vCPUs (AMD EPYC).", "a film's single points in VASP, in r²SCAN+rVV10, r²SCAN, PBEsol and the LDA, with Bader's charges by critic2 (48 atoms): 623 s on 16 vCPUs (AMD EPYC).", "a film's one-shot HSE06 single point in VASP, after one in r²SCAN+rVV10 (48 atoms): 535 s on 16 vCPUs (Intel Xeon).", "a film's HSE06 single point in VASP, after one in r²SCAN+rVV10 (48 atoms): 3,723 s on 32 vCPUs (AMD EPYC).", "a crystal's single points in VASP, in r²SCAN+rVV10, r²SCAN, PBEsol and the LDA, with Bader's charges by critic2 (12 atoms): 165 s on 8 vCPUs (Intel Xeon).", "a crystal's one-shot HSE06 single point in VASP, after one in r²SCAN+rVV10, 2 runs (12 atoms): 103 to 135 s each on 8 vCPUs (AMD EPYC, Intel Xeon).", "a crystal's HSE06 single point in VASP, after one in r²SCAN+rVV10 (12 atoms): 998 s on 16 vCPUs (AMD EPYC).", "a crystal's single points in VASP, in r²SCAN+rVV10, r²SCAN, PBEsol and the LDA, with Bader's charges by critic2 (12 atoms): 176 s on 16 vCPUs (AMD EPYC).", "a crystal's HSE06 single point in VASP, after one in r²SCAN+rVV10 (12 atoms): 583 s on 32 vCPUs (AMD EPYC)."]}